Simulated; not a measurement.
{"formula": "La8RhIr4", "space_group": "R-3m", "property": "magnetic moments under pressure", "method": {"name": "r²SCAN, from cells of slightly less and more volume with the shape and atoms relaxed, at 0 K", "program": "dft", "known_error": "In our tests of r²SCAN on three strongly magnetic metals, the net moment's fall with pressure was within 12% of the measured one in two of them, but three times too small in YFe₂, and in 29 crystals whose d ln m/d ln V was 1 or more, another meta-GGA found no magnetic order in half, and typically differed by a factor of two in the rest."}, "notes": ["The values leave out spin–orbit coupling."], "caution": "The crystal's structure or ground state is in some doubt; see the notes after the results.", "values": {"log_moment_slope_with_log_volume": -3.66, "hydrostatic_bulk_modulus_GPa": 40.1}, "structure": {"cell": {"a": 8.453, "c": 19.836}, "sites": [["La", "6c", 0, 0, 0.2412], ["La", "18h", 0.1628, 0.8372, 0.088], ["Rh", "3a", 0, 0, 0], ["Ir", "3b", 0, 0, 0.5], ["Ir", "9d", 0.5, 0, 0.5]], "relaxed_in": "r²SCAN", "starting_structure": "a calculated one from the Alexandria database"}, "ground_state": {"method": "r²SCAN", "program": "dft", "energy_above_hull_meV_per_atom": 32, "magnetic_order": "ferromagnetic", "kind_of_order_is_decided_in_this_method": false}, "notes_on_the_results": {"notes": ["With 2% less and more volume (steps of 0.02 in ln V), and the shape and atoms relaxed, in the same magnetic order, the pressure changes by +0.83 and −0.78 GPa, which is a bulk modulus of 40.1 GPa. Each 1% of volume changes a by 0.15% and c by 0.70%.", "The integral of the spin density's size, which is 0.07 μB per atom, changes by +5.80% when squeezed and by −8.84% when stretched, so d ln m/d ln V is −3.66. The net moment changes by +0.058 and −0.072 μB per formula unit.", "The remaining notes are on the crystal's structure and ground state.", "The magnetic order is undecided, since no order with opposed spins was tried. DFT often gives a metal weak moments that the real one lacks, so this one's may not be real."]}, "run_times": {"this_property": ["r²SCAN relaxation in a fixed cell, 7 runs (13 atoms, 6×6×6 k-mesh, spin-polarised): from 37 s (1 step) to 88 s (3 steps) on 16 vCPUs, summing to 8.4 min."]}}